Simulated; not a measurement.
{"formula": "KZn4As3", "space_group": "R-3m", "property": "Bader charges", "method": {"name": "r²SCAN, with Bader's analysis of the density", "program": "our DFT code", "known_error": "In our tests on over 100 crystals, our DFT code's and VASP's mean charges of an element differed by 0.01 e in the median, and by about 0.3 e at most, in perchlorates, where our DFT code's match a calculation with all the electrons."}, "notes": ["Sites are numbered by element in the order of the structure's list, and are given only where an element's atoms differ by 0.05 e or more.", "A Bader charge is not an oxidation state: in a salt it's usually smaller, and in an alloy it also counts how the atoms share the space.", "Our own script averages the atoms' charges, and gives any maximum of the density on a bond between two like atoms of a non-metal or metalloid to those atoms."], "caution": "The crystal's structure or ground state is in some doubt; see the notes after the results.", "values": {"mean_charges_e": {"K": 0.78, "Zn": 0.57, "As": -1.02}, "charges_of_unlike_sites_e": {"Zn1": 0.6, "Zn2": 0.54, "As1": -1.06, "As2": -1.0}, "mean_basin_volumes_Å3": {"K": 21.3, "Zn": 15.9, "As": 29.9}}, "structure": {"cell": {"a": 4.159, "c": 34.926}, "sites": [["K", "3a", 0, 0, 0], ["Zn", "6c", 0, 0, 0.1969], ["Zn", "6c", 0, 0, 0.4147], ["As", "3b", 0, 0, 0.5], ["As", "6c", 0, 0, 0.2666]], "relaxed_in": "r²SCAN", "starting_structure": "a calculated one from the Open Quantum Materials Database"}, "ground_state": {"method": "r²SCAN", "program": "our DFT code", "energy_above_hull_meV_per_atom": 8, "magnetic_order": "none"}, "notes_on_the_results": {"notes": ["The remaining notes are on the crystal's structure and ground state.", "The crystal lies 8 meV per atom above another structure of this formula, one from our own calculations in space group Cmcm.", "In r²SCAN, a gap as narrow as this crystal's is often half the real one, or less."]}, "run_times": {"this_property": ["Our DFT code, r²SCAN single point with Bader charges (8 atoms, 338 k-points): 27 s on 4 vCPUs (Intel Xeon)."]}}